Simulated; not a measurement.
{"title": "First ligand exchange, on amorphous SiO₂ with 4.1 OH per nm²: SiH₃(NEt₂) binds at O–H and loses NEt₂ as HNEt₂", "sort": "first ligand exchange", "process": "Steps of this sort occur in a precursor's half-cycle of atomic layer deposition. These molecules and this surface are one of many combinations that were calculated for comparison, and need not be a working process.", "equation": "O–H* + SiH₃(NEt₂) → O–SiH₃* + HNEt₂", "notation": "A star marks what is bound to the surface. NEt₂ is diethylamido.", "surface": "amorphous SiO₂ with 4.1 OH per nm²", "molecules": ["SiH₃(NEt₂), (diethylamino)silane", "HNEt₂, diethylamine"], "series": [{"series": "on several surfaces: SiH₃(NEt₂) binds at X–H and loses NEt₂ as HNEt₂", "what_changes": "the surface", "here": "amorphous SiO₂ with 4.1 OH per nm²"}, {"series": "on amorphous SiO₂ with 4.1 OH per nm²: SiH₃L binds at O–H and loses L as HL", "what_changes": "the ligand L", "here": "NEt₂"}, {"series": "on amorphous SiO₂ with 4.1 OH per nm²: a precursor of Si binds at O–H and loses NEt₂ as HNEt₂", "what_changes": "the rest of the precursor", "here": "SiH₃(NEt₂)"}, {"series": "on amorphous SiO₂ with 4.1 OH per nm²: SiH₃(NEt₂) binds at O–H and loses L as HL", "what_changes": "which ligand L reacts", "here": "NEt₂"}], "method": {"slab": "The slab was cut from a glass that the learned potential PET-MAD-S 1.6 quenched from the melt, and that r²SCAN+rVV10 relaxed to zero stress. Its lower part is held, and the cut bonds there are capped with H or OH. That potential chose which silanols to condense, and annealed the top, and r²SCAN+rVV10 then chose among several forms. This is one patch of 1.5 nm² of one glass, whose sites differ from each other and from other patches'. It has strained small rings, and hollows about 5 Å deep. For this record DFT relaxed all but the 34 held atoms of the slab's 101 (Si₂₉H₁₂O₆₀), in a periodic cell of 12.05 by 12.04 Å at 91° (1.45 nm²) that is 27.5 Å high.", "dft": "Plane-wave PAW DFT in our DFT code, with a cutoff of 540 eV (around which the plane waves fade out), the Γ point alone, Gaussian smearing of 0.01 eV and a dipole correction. Each gas is one molecule in a box, at the same cutoff. Structures were converged on r²SCAN+rVV10's own forces, to 0.03 eV/Å unless a doubt says otherwise, by our optimiser, in which a learned potential only chooses the next point. Each energy is then a single point with a search for lower electronic states, magnetic ones included. The values in HSE06-D3(BJ), rev-vdW-DF2, RPBE and ωB97M-V are such single points on r²SCAN+rVV10's structures, and not those methods' own minima or saddles. RPBE has no dispersion term, so can put a state that dispersion binds, as it does a large adsorbed molecule, far too high. The values on a finer k-mesh are single points on the same structures. VASP 6.6.1 repeated r²SCAN+rVV10's single points, with its own PAW datasets and a cutoff of 600 eV.", "search": "Paths were searched with the potential PET-MAD (PET-MAD-S 1.6, learned from r²SCAN without spin), with D3(BJ) added. From 7 choices of reacting atoms it relaxed 288 poses with the bonds half made, tried to climb from 34 of them to saddles, and drove the bonds from 20 other starts, and found 43 paths, repeats included. The choices were of these sorts: at an OH bonded to one Si, with that group's own hydrogen; at an OH bonded to one Si, whose proton is passed on by an OH bonded to one Si. A second learned potential made 185 further searches for saddles and relaxed 200 poses of the adsorbed gas. 6 of the lowest paths were then tried in DFT. The record gives one that runs downhill from the gas if there is one, and otherwise the lowest, preferring those without side reactions. Each saddle has a negative curvature in DFT, and was followed down on both sides. A lower path, or another reaction altogether, may exist. Any barrier between the gas and the path's start wasn't searched for in DFT.", "clusters": "A value “on a cluster” is the slab's in ωB97M-V, plus the named method's less ωB97M-V's on C4H17NOSi2, which is cut from each structure around the reacting atoms, with H on its 3 cut bonds. A gas is its own cluster. Those runs are our DFT code's, all-electron and scalar-relativistic, with the functionals in x2c-TZVPPall with added diffuse functions, and with no counterpoise correction. CCSD(T) is on restricted Hartree–Fock orbitals, with a frozen core and frozen natural orbitals, in x2c-TZVPPall, and MP2 adds the step to x2c-QZVPPall with diffuse functions, without extrapolating. Whatever the cluster leaves out, such as most of a molecule's binding by dispersion, stays the hybrid's. As a test of the cut, the change from r²SCAN+rVV10 to ωB97M-V in the barrier differs by 0.02 eV between cluster and slab, or 7% of that value.", "zero_point_terms": "They are harmonic, from the vibrations of 14 atoms at and around the reacting bonds, with all the others held. Each is for r²SCAN+rVV10's own states, and needn't suit a method whose value is between others. None is given for a value whose free molecule isn't wholly among those atoms.", "warnings": "The optimiser's points go through the program's interface for dynamics, which can warn of a trajectory's energy whenever the search jumps to an unrelated structure. A real change of electronic state at a given structure shows against its single point, and is then listed as a doubt."}, "known_errors": ["This sort of step missed our check against measurements. Against 4 measured apparent activation energies, of silanes with silica's OH and of water with Al–CH₃, with zero-point terms added, r²SCAN+rVV10 was off by 0.27 eV on average (31% of their mean size), and too low in 2. On the same structures the error was 0.26 eV (30%) in HSE06-D3(BJ), 0.28 eV (33%) in rev-vdW-DF2, 0.48 eV (56%) in RPBE. Of 5 differences over 0.3 eV between those cases, r²SCAN+rVV10 had the right sign in 3, and was off by 0.45 eV (55%) on average. One reference was measured in supercritical CO₂, and one is our slope through two measured rates. No barrier of a metal precursor, or on a nitride, was checked. As a rough test of energies, one molecule's ligand exchanges in r²SCAN+rVV10 released this share of a whole cycle's measured heat, which includes the film's condensation: 72% for Al₂O₃.", "In 97 random steps of this kind, searched with one potential, a second search with twice the tries found a path more than 0.1 eV lower, or one with no barrier, in 16, where barriers averaged 0.9 eV. Three slower ones hadn't ended, and neither search can find a mechanism that wasn't among its routes.", "On our structures, mostly of non-metals, VASP's single points repeated 133 of r²SCAN+rVV10's barriers to 0.008 eV on average (1% of their mean size), and 159 reaction energies to 0.012 eV (1%). A finer k-mesh moved such values by under 0.01 eV on average (under 1%), and by 0.17 eV at most.", "Energies are electronic ones, extrapolated to no smearing, with no zero-point, thermal or entropy terms and no spin–orbit coupling. They hold for this slab and coverage, and the slab's size wasn't varied for this case."], "reacting_bonds": {"site_and_mechanism": "at an OH bonded to one Si, with that group's own hydrogen", "bonds_to_form": ["H99–N108", "Si102–O98"], "bonds_to_break": ["O98–H99"], "bonds_free_to_break_or_stay": ["Si102–N108"]}, "outcome": "Three saddles were found on the path. The path's largest rise is from the path's end to the products apart.", "values": [{"quantity": "barrier", "definition": "The energy of saddle 3 less that of intermediate 1. It's the path's largest rise from a minimum to a later saddle. In RPBE, another of the path's saddles or minima gives a larger value, which is the one given.", "eV": {"r²SCAN+rVV10": 0.22, "CCSD(T) on a cluster": 0.19, "HSE06-D3(BJ)": 0.23, "rev-vdW-DF2": 0.37, "RPBE": 0.6, "ωB97M-V": 0.14, "r²SCAN+rVV10 on a finer k-mesh": 0.22, "r²SCAN+rVV10 in VASP": 0.25}, "agreement": "The slab's 4 methods with dispersion span 0.23 eV, or 105% of r²SCAN+rVV10's value.", "zero_point_term_to_add_eV": {"r²SCAN+rVV10": 0.08}}, {"quantity": "saddle's energy from the gas", "definition": "The energy of saddle 3 less that of the reactants apart. It's negative where the saddle lies below the gas's level.", "eV": {"r²SCAN+rVV10": -0.9, "CCSD(T) on a cluster": -0.9, "HSE06-D3(BJ)": -0.91, "rev-vdW-DF2": -0.78, "RPBE": 0.61, "ωB97M-V": -0.94, "r²SCAN+rVV10 on a finer k-mesh": -0.9, "r²SCAN+rVV10 in VASP": -0.89}, "agreement": "The slab's 4 methods with dispersion agree on the sign, and span 0.16 eV, or 18% of r²SCAN+rVV10's value. RPBE, without dispersion, has the opposite sign to r²SCAN+rVV10."}, {"quantity": "reverse barrier", "definition": "The energy of saddle 3 less that of the path's end. It's the largest such rise on the way back from the path's end.", "eV": {"r²SCAN+rVV10": 0.34, "CCSD(T) on a cluster": 0.42, "HSE06-D3(BJ)": 0.39, "rev-vdW-DF2": 0.36, "RPBE": 0.69, "ωB97M-V": 0.4, "r²SCAN+rVV10 on a finer k-mesh": 0.34, "r²SCAN+rVV10 in VASP": 0.35}, "agreement": "The slab's 4 methods with dispersion span 0.06 eV, or 18% of r²SCAN+rVV10's value.", "zero_point_term_to_add_eV": {"r²SCAN+rVV10": 0.04}}, {"quantity": "largest rise", "definition": "Each method's own largest rise from one state to a later one, between the reactants and the products, among the states that it calculated. In r²SCAN+rVV10 it's from the path's end to the products apart.", "eV": {"r²SCAN+rVV10": 0.56, "CCSD(T) on a cluster": 0.61, "HSE06-D3(BJ)": 0.62, "rev-vdW-DF2": 0.51, "RPBE": 0.61, "ωB97M-V": 0.64, "r²SCAN+rVV10 on a finer k-mesh": 0.56, "r²SCAN+rVV10 in VASP": 0.57}, "agreement": "The slab's 4 methods with dispersion span 0.13 eV, or 23% of r²SCAN+rVV10's value."}, {"quantity": "adsorption energy", "definition": "The energy of the path's start less that of the reactants apart. It's negative where the gas binds, before it reacts. Only places near the reacting sites were searched.", "eV": {"r²SCAN+rVV10": -1.11, "CCSD(T) on a cluster": -1.1, "HSE06-D3(BJ)": -1.16, "rev-vdW-DF2": -1.1, "RPBE": 0.01, "ωB97M-V": -1.09, "r²SCAN+rVV10 on a finer k-mesh": -1.11, "r²SCAN+rVV10 in VASP": -1.13}, "agreement": "The slab's 4 methods with dispersion agree on the sign, and span 0.07 eV, or 6% of r²SCAN+rVV10's value."}, {"quantity": "reaction energy", "definition": "The energy of the products apart less that of the reactants apart. It's negative where the step releases energy. The surface after was relaxed from this path's end, and may not be in its lowest form.", "eV": {"r²SCAN+rVV10": -0.69, "CCSD(T) on a cluster": -0.71, "HSE06-D3(BJ)": -0.68, "rev-vdW-DF2": -0.64, "RPBE": -0.67, "ωB97M-V": -0.69, "r²SCAN+rVV10 on a finer k-mesh": -0.69, "r²SCAN+rVV10 in VASP": -0.68}, "agreement": "The slab's 4 methods with dispersion agree on the sign, and span 0.05 eV, or 7% of r²SCAN+rVV10's value. RPBE, without dispersion, has the same sign as r²SCAN+rVV10."}, {"quantity": "reaction energy to the lowest product found", "definition": "The same equation's energy, to the lowest product of a separate search over sites and conformers, which a learned potential proposed and DFT relaxed. No path to that product was calculated. This case's series take this value. Its route or site, before it relaxed: at an OH bonded to one Si, with that group's own hydrogen. In it O92 is bonded to Si71 and Si102; Si102 is bonded to H103, H105, H104 and O92.", "eV": {"r²SCAN+rVV10": -0.8, "HSE06-D3(BJ)": -0.84, "rev-vdW-DF2": -0.76, "RPBE": -0.65, "ωB97M-V": -0.8, "r²SCAN+rVV10 on a finer k-mesh": -0.79, "r²SCAN+rVV10 in VASP": -0.79}, "agreement": "The slab's 4 methods with dispersion agree on the sign, and span 0.08 eV, or 10% of r²SCAN+rVV10's value. RPBE, without dispersion, has the same sign as r²SCAN+rVV10."}, {"quantity": "reaction energy before anything leaves", "definition": "The energy of the path's end less that of the reactants apart.", "eV": {"r²SCAN+rVV10": -1.24, "CCSD(T) on a cluster": -1.32, "HSE06-D3(BJ)": -1.3, "rev-vdW-DF2": -1.14, "RPBE": -0.07, "ωB97M-V": -1.34, "r²SCAN+rVV10 on a finer k-mesh": -1.24, "r²SCAN+rVV10 in VASP": -1.24}, "agreement": "The slab's 4 methods with dispersion agree on the sign, and span 0.20 eV, or 16% of r²SCAN+rVV10's value. RPBE, without dispersion, has the same sign as r²SCAN+rVV10."}, {"quantity": "desorption energy of what leaves", "definition": "The energy of the products apart less that of the path's end. It includes the surface's relaxation afterwards, and no barrier to it was searched for.", "eV": {"r²SCAN+rVV10": 0.56, "CCSD(T) on a cluster": 0.61, "HSE06-D3(BJ)": 0.62, "rev-vdW-DF2": 0.5, "RPBE": -0.59, "ωB97M-V": 0.64, "r²SCAN+rVV10 on a finer k-mesh": 0.56, "r²SCAN+rVV10 in VASP": 0.57}, "agreement": "The slab's 4 methods with dispersion agree on the sign, and span 0.14 eV, or 25% of r²SCAN+rVV10's value. RPBE, without dispersion, has the opposite sign to r²SCAN+rVV10."}], "rate_constants": {"about": "log₁₀ of rates in s⁻¹ over one saddle at one site, by harmonic transition-state theory. Each takes its method's energies, and r²SCAN+rVV10's quantum vibrations of the atoms that the zero-point terms cover, with those under 50 cm⁻¹ raised to that. The spread is that of the methods with dispersion. It isn't the whole error, since tunnelling, other paths, anharmonic motion and the other atoms' entropy are left out. None is given where a barrier is too low for the theory, or from a molecule that the method binds by under 3kT. They haven't been checked against measurements, and aren't rates of growth or etching.", "tables": [{"of": "From intermediate 1 over saddle 3. The products lie above this saddle, so the whole step can be far slower.", "rates": [{"celsius": 100, "log10_per_second": {"r²SCAN+rVV10": 8.1, "CCSD(T) on a cluster": 8.6, "HSE06-D3(BJ)": 7.9, "rev-vdW-DF2": 6.1, "RPBE": null, "ωB97M-V": 9.2}, "spread_in_decades": 3.1}, {"celsius": 200, "log10_per_second": {"r²SCAN+rVV10": 8.9, "CCSD(T) on a cluster": 9.3, "HSE06-D3(BJ)": 8.8, "rev-vdW-DF2": 7.3, "RPBE": null, "ωB97M-V": 9.8}, "spread_in_decades": 2.5}, {"celsius": 300, "log10_per_second": {"r²SCAN+rVV10": 9.5, "CCSD(T) on a cluster": 9.8, "HSE06-D3(BJ)": 9.4, "rev-vdW-DF2": 8.2, "RPBE": null, "ωB97M-V": 10.2}, "spread_in_decades": 2.0}, {"celsius": 400, "log10_per_second": {"r²SCAN+rVV10": 9.9, "CCSD(T) on a cluster": 10.1, "HSE06-D3(BJ)": 9.8, "rev-vdW-DF2": 8.7, "RPBE": null, "ωB97M-V": 10.5}, "spread_in_decades": 1.8}]}, {"of": "Backwards from the path's end over saddle 3. The molecule can desorb instead, so this doesn't rank gases by how readily they react.", "rates": [{"celsius": 100, "log10_per_second": {"r²SCAN+rVV10": 6.9, "CCSD(T) on a cluster": 5.9, "HSE06-D3(BJ)": 6.3, "rev-vdW-DF2": 6.7, "RPBE": null, "ωB97M-V": 6.2}, "spread_in_decades": 1.0}, {"celsius": 200, "log10_per_second": {"r²SCAN+rVV10": 7.9, "CCSD(T) on a cluster": 7.2, "HSE06-D3(BJ)": 7.5, "rev-vdW-DF2": 7.8, "RPBE": null, "ωB97M-V": 7.4}, "spread_in_decades": 0.7}, {"celsius": 300, "log10_per_second": {"r²SCAN+rVV10": 8.6, "CCSD(T) on a cluster": 8.0, "HSE06-D3(BJ)": 8.3, "rev-vdW-DF2": 8.5, "RPBE": null, "ωB97M-V": 8.1}, "spread_in_decades": 0.6}, {"celsius": 400, "log10_per_second": {"r²SCAN+rVV10": 9.1, "CCSD(T) on a cluster": 8.5, "HSE06-D3(BJ)": 8.8, "rev-vdW-DF2": 9.0, "RPBE": null, "ωB97M-V": 8.7}, "spread_in_decades": 0.6}]}]}, "states": {"about": "All of these are r²SCAN+rVV10's, unless a key names another method. An atom's number is its place in the cell, and a bonded neighbour is any atom within about 1.3 times the sum of the covalent radii, which at a saddle can be a mere contact. Energies count from the surface before the step, with any arriving gas far away. An imaginary wavenumber is from DFT's curvature along a direction that the optimiser's model gave, so its size is a lower limit. Stiff vibrations are the harmonic ones above 1300 cm⁻¹, of the atoms around the reacting bonds alone. A slab's gap and edges are those of the whole thin slab at its k-points, surface states and underside included, so they aren't the material's own. Where a molecule has no bound empty level, its LUMO is a state of its box. The dipole is the whole cell's, and is positive where its positive end is on top.", "in_order": [{"state": "the surface before the step", "is": "a minimum", "lengths_Å": {"O98–H99": 0.98}, "stiff_vibrations_per_cm": [3478], "bonded_neighbours_Å": {"O98": "H99 0.98, Si74 1.59", "H99": "O98 0.98"}, "bader_charges_e": {"O98": -1.49, "H99": 0.66}, "gap_eV": {"r²SCAN+rVV10": 6.22, "HSE06-D3(BJ)": 7.34}, "band_edges_from_the_vacuum_eV": {"r²SCAN+rVV10": {"highest_filled": -8.15, "lowest_empty": -1.93}, "HSE06-D3(BJ)": {"highest_filled": -9.09, "lowest_empty": -1.75}}, "dipole_e_Å": -0.49}, {"state": "the arriving gas", "is": "a molecule of SiC₄H₁₃N", "lengths_Å": {"Si102–N108": 1.72}, "bonded_neighbours_Å": {"Si102": "H105 1.48, H104 1.48, H103 1.50, N108 1.72", "N108": "C107 1.46, C109 1.46, Si102 1.72"}, "bader_charges_e": {"Si102": 2.9, "N108": -1.54}, "homo_lumo_gap_eV": {"r²SCAN+rVV10": 5.09, "HSE06-D3(BJ)": 5.45}}, {"state": "the path's start", "is": "a minimum", "energy_eV": -1.11, "lengths_Å": {"H99–N108": 1.56, "Si102–O98": 3.39, "O98–H99": 1.06, "Si102–N108": 1.76}, "bonded_neighbours_Å": {"O98": "H99 1.06, Si74 1.61", "H99": "O98 1.06", "Si102": "H104 1.48, H105 1.48, H103 1.49, N108 1.76", "N108": "C109 1.49, C107 1.49, Si102 1.76"}, "bader_charges_e": {"O98": -1.5, "H99": 0.61, "Si102": 2.88, "N108": -1.49, "sum over the atoms from the gas": 0.12}, "gap_eV": {"r²SCAN+rVV10": 4.8, "HSE06-D3(BJ)": 5.7}, "dipole_e_Å": -0.42}, {"state": "saddle 1", "is": "a saddle", "energy_eV": -1.09, "lengths_Å": {"H99–N108": 1.31, "Si102–O98": 3.34, "O98–H99": 1.2, "Si102–N108": 1.78}, "angles_deg": {"O98–H99–N108": 177, "Si102–N108–H99": 102, "H99–O98–Si102": 33, "N108–Si102–O98": 47}, "imaginary_wavenumber_per_cm": 522, "bonded_neighbours_Å": {"O98": "H99 1.20, Si74 1.59", "H99": "O98 1.20, N108 1.31", "Si102": "H104 1.48, H105 1.48, H103 1.48, N108 1.78", "N108": "H99 1.31, C109 1.49, C107 1.50, Si102 1.78"}, "bader_charges_e": {"O98": -1.51, "H99": 0.58, "Si102": 2.88, "N108": -1.47}, "gap_eV": {"r²SCAN+rVV10": 5.39, "HSE06-D3(BJ)": 6.32}, "dipole_e_Å": -0.23}, {"state": "intermediate 1", "is": "a minimum", "energy_eV": -1.12, "lengths_Å": {"H99–N108": 1.12, "Si102–O98": 3.38, "O98–H99": 1.46, "Si102–N108": 1.81}, "bonded_neighbours_Å": {"O98": "Si74 1.58", "H99": "N108 1.12", "Si102": "H104 1.47, H105 1.48, H103 1.48, N108 1.81", "N108": "H99 1.12, C109 1.50, C107 1.51, Si102 1.81"}, "bader_charges_e": {"O98": -1.54, "H99": 0.54, "Si102": 2.87, "N108": -1.44}, "gap_eV": {"r²SCAN+rVV10": 5.71, "HSE06-D3(BJ)": 6.74}, "dipole_e_Å": -0.06}, {"state": "saddle 2", "is": "a saddle", "energy_eV": -0.92, "lengths_Å": {"H99–N108": 1.02, "Si102–O98": 2.3, "O98–H99": 2.0, "Si102–N108": 1.87}, "angles_deg": {"O98–H99–N108": 117, "Si102–N108–H99": 102, "H99–O98–Si102": 64, "N108–Si102–O98": 77}, "imaginary_wavenumber_per_cm": 89, "bonded_neighbours_Å": {"O98": "Si74 1.58", "H99": "N108 1.02", "Si102": "H104 1.47, H105 1.47, H103 1.50, N108 1.87", "N108": "H99 1.02, C107 1.50, C109 1.51, Si102 1.87"}, "bader_charges_e": {"O98": -1.58, "H99": 0.44, "Si102": 2.89, "N108": -1.32}, "gap_eV": {"r²SCAN+rVV10": 5.49, "HSE06-D3(BJ)": 6.43}, "dipole_e_Å": -0.45}, {"state": "intermediate 2", "is": "a minimum", "energy_eV": -0.96, "lengths_Å": {"H99–N108": 1.02, "Si102–O98": 1.96, "O98–H99": 2.17, "Si102–N108": 1.92}}, {"state": "saddle 3", "is": "a saddle", "energy_eV": -0.9, "lengths_Å": {"H99–N108": 1.02, "Si102–O98": 1.84, "O98–H99": 2.21, "Si102–N108": 2.03}, "angles_deg": {"O98–H99–N108": 95, "Si102–N108–H99": 106, "H99–O98–Si102": 76, "N108–Si102–O98": 81}, "imaginary_wavenumber_per_cm": 208, "bonded_neighbours_Å": {"O98": "Si74 1.60, Si102 1.84", "H99": "N108 1.02", "Si102": "H104 1.48, H105 1.50, H103 1.51, O98 1.84, N108 2.03", "N108": "H99 1.02, C107 1.49, C109 1.50, Si102 2.03"}, "bader_charges_e": {"O98": -1.65, "H99": 0.39, "Si102": 2.94, "N108": -1.2}, "gap_eV": {"r²SCAN+rVV10": 4.41, "HSE06-D3(BJ)": 5.24}, "dipole_e_Å": -0.79}, {"state": "the path's end", "is": "a minimum", "energy_eV": -1.24, "lengths_Å": {"H99–N108": 1.01, "Si102–O98": 1.68, "O98–H99": 2.7, "Si102–N108": 2.82}, "bonded_neighbours_Å": {"O98": "Si74 1.61, Si102 1.68", "H99": "N108 1.01", "Si102": "H104 1.47, H103 1.47, H105 1.49, O98 1.68", "N108": "H99 1.01, C109 1.47, C107 1.47"}, "bader_charges_e": {"O98": -1.68, "H99": 0.34, "Si102": 2.94, "N108": -1.04}, "gap_eV": {"r²SCAN+rVV10": 3.84, "HSE06-D3(BJ)": 4.77}, "dipole_e_Å": -0.59}, {"state": "the surface after the step", "is": "a minimum", "lengths_Å": {"Si102–O98": 1.66}, "stiff_vibrations_per_cm": [2240, 2255, 2267], "bonded_neighbours_Å": {"O98": "Si74 1.62, Si102 1.66", "Si102": "H104 1.48, H103 1.48, H105 1.48, O98 1.66"}, "bader_charges_e": {"O98": -1.68, "Si102": 2.94}, "gap_eV": {"r²SCAN+rVV10": 6.2, "HSE06-D3(BJ)": 7.34}, "band_edges_from_the_vacuum_eV": {"r²SCAN+rVV10": {"highest_filled": -7.99, "lowest_empty": -1.79}, "HSE06-D3(BJ)": {"highest_filled": -8.92, "lowest_empty": -1.58}}, "dipole_e_Å": -0.38}, {"state": "the leaving gas", "is": "a molecule of C₄H₁₁N", "lengths_Å": {"H99–N108": 1.02}, "bonded_neighbours_Å": {"H99": "N108 1.02", "N108": "H99 1.02, C109 1.45, C107 1.46"}, "bader_charges_e": {"H99": 0.33, "N108": -1.04}, "homo_lumo_gap_eV": {"r²SCAN+rVV10": 5.15, "HSE06-D3(BJ)": 5.58}}]}, "structures": {"about": "Positions in Å of the reacting groups and the atoms that hold them, with the vacuum along +z. The slab is periodic in its plane, so two bonded atoms may be printed a cell apart. The minima and saddles are r²SCAN+rVV10's.", "the path's start": "Si74 7.36 1.90 14.85; O98 7.12 2.90 16.09; H99 6.10 3.15 16.25; Si102 4.56 3.41 18.26; H103 3.30 3.96 18.84; H104 5.71 4.18 18.79; H105 4.68 1.97 18.58; C106 4.72 5.14 14.56; C107 4.50 4.97 16.05; N108 4.61 3.56 16.51; C109 3.76 2.61 15.76; C110 2.27 2.90 15.81; H111 4.74 6.21 14.33; H112 3.92 4.70 13.97; H113 5.67 4.71 14.23; H114 5.26 5.55 16.59; H115 3.52 5.39 16.33; H116 3.96 1.61 16.16; H117 4.10 2.59 14.72; H118 2.02 3.86 15.36; H119 1.72 2.13 15.26; H120 1.90 2.91 16.84", "saddle 1": "Si74 7.35 1.93 14.86; O98 7.09 2.95 16.06; H99 5.94 3.25 16.24; Si102 4.64 3.50 18.27; H103 3.39 4.12 18.77; H104 5.81 4.23 18.78; H105 4.68 2.06 18.61; C106 4.74 5.19 14.53; C107 4.59 5.03 16.03; N108 4.71 3.61 16.49; C109 3.82 2.66 15.76; C110 2.34 2.97 15.88; H111 4.78 6.25 14.29; H112 3.90 4.76 13.98; H113 5.66 4.73 14.16; H114 5.39 5.59 16.53; H115 3.64 5.45 16.36; H116 4.04 1.66 16.15; H117 4.13 2.66 14.71; H118 2.08 3.94 15.45; H119 1.77 2.21 15.33; H120 2.00 2.95 16.91", "saddle 2": "Si74 7.41 1.88 14.90; O98 7.26 2.89 16.10; H99 5.59 3.57 15.25; Si102 5.45 3.11 17.50; H103 4.19 3.38 18.27; H104 6.41 4.05 18.09; H105 5.61 1.65 17.56; C106 4.52 5.70 14.43; C107 4.54 5.19 15.85; N108 4.78 3.70 15.86; C109 3.67 2.87 15.27; C110 2.29 3.18 15.82; H111 4.38 6.78 14.44; H112 3.71 5.26 13.85; H113 5.46 5.48 13.93; H114 5.35 5.65 16.41; H115 3.61 5.38 16.38; H116 3.95 1.83 15.46; H117 3.69 3.02 14.19; H118 1.94 4.16 15.52; H119 1.59 2.45 15.40; H120 2.26 3.10 16.90", "saddle 3": "Si74 7.42 1.86 14.88; O98 7.20 2.83 16.13; H99 5.45 3.44 14.91; Si102 5.77 2.70 17.29; H103 4.37 2.40 17.76; H104 6.16 3.86 18.12; H105 6.36 1.41 17.78; C106 4.49 5.73 14.59; C107 4.73 5.02 15.90; N108 4.82 3.55 15.71; C109 3.54 2.89 15.27; C110 2.30 3.37 15.98; H111 4.40 6.80 14.74; H112 3.57 5.38 14.11; H113 5.31 5.55 13.89; H114 5.68 5.35 16.33; H115 3.96 5.22 16.64; H116 3.68 1.82 15.44; H117 3.44 3.04 14.20; H118 2.06 4.41 15.74; H119 1.46 2.77 15.64; H120 2.38 3.27 17.06", "the path's end": "Si74 7.42 1.82 14.86; O98 7.24 2.75 16.16; H99 4.85 2.91 14.93; Si102 6.44 2.55 17.62; H103 5.51 1.40 17.61; H104 5.87 3.82 18.08; H105 7.54 2.20 18.56; C106 4.65 5.26 14.25; C107 4.55 4.77 15.68; N108 4.44 3.30 15.78; C109 3.07 2.79 15.88; C110 2.51 2.97 17.28; H111 4.67 6.35 14.22; H112 3.81 4.92 13.65; H113 5.57 4.90 13.78; H114 5.42 5.11 16.25; H115 3.67 5.20 16.17; H116 3.10 1.73 15.63; H117 2.40 3.27 15.14; H118 2.43 4.02 17.56; H119 1.50 2.54 17.34; H120 3.13 2.46 18.01"}, "run_times": ["search for the step's paths with the learned potential PET-MAD and D3(BJ) (120 atoms): 5,431 s on 16 vCPUs (AMD EPYC).", "first guesses at the step's saddles with the learned potential PET-MAD and D3(BJ) (120 atoms): 496 s on 16 vCPUs (AMD EPYC).", "searches for saddles and their ends with a learned potential, and not DFT, 3 runs (120 atoms): 61 to 360 s each on one shared H100.", "relaxations with a learned potential, and not DFT, 2 runs (104 to 120 atoms): 17 to 45 s each on one shared H100.", "checks of the proposed structures with the learned potential PET-MAD and D3(BJ), 2 runs (120 atoms): 69 to 515 s each on 8 vCPUs (AMD EPYC, Intel Xeon).", "r²SCAN+rVV10 relaxation in our DFT code, with the learned potential PET-MAD choosing the steps, 10 runs (101 to 120 atoms): 30 to 102 s each on 16 vCPUs (AMD EPYC, Intel Xeon).", "r²SCAN+rVV10 single point in our DFT code, with a search for lower electronic states, 19 runs (101 to 120 atoms): 40 to 283 s each on 16 vCPUs (AMD EPYC, Intel Xeon, Intel Xeon 6975P-C).", "r²SCAN+rVV10 relaxation of a molecule in our DFT code, with the learned potential PET-MAD choosing the steps, 3 runs (16 to 19 atoms): 47 to 66 s each on 8 vCPUs (AMD EPYC, Intel Xeon).", "r²SCAN+rVV10 single point of a molecule in our DFT code, with a search for lower electronic states, 5 runs (16 to 19 atoms): 41 to 236 s each on 8 vCPUs (AMD EPYC, Intel Xeon).", "r²SCAN+rVV10 search for saddles and their ends in our DFT code, with the learned potential PET-MAD choosing the steps, 2 runs (120 atoms): 479 to 989 s each on 16 vCPUs (AMD EPYC).", "search for the lowest product with the learned potential PET-MAD and D3(BJ) (120 atoms): 807 s on 16 vCPUs (AMD EPYC).", "rev-vdW-DF2 single point in our DFT code, with a search for lower electronic states, 2 runs (101 to 104 atoms): 30 to 165 s each on 16 vCPUs (AMD EPYC, Intel Xeon).", "RPBE single point in our DFT code, with a search for lower electronic states, 2 runs (101 to 104 atoms): 18 to 21 s each on 16 vCPUs (AMD EPYC).", "HSE06-D3(BJ) single point in our DFT code, with a search for lower electronic states (104 atoms): 13 s on one H100.", "ωB97M-V single point in our DFT code, with a search for lower electronic states (104 atoms): 40 s on one H100.", "rev-vdW-DF2 single point of a molecule in our DFT code, with a search for lower electronic states, 2 runs (16 to 19 atoms): 30 to 43 s each on 8 vCPUs (AMD EPYC).", "RPBE single point of a molecule in our DFT code, with a search for lower electronic states, 2 runs (16 to 19 atoms): 17 to 25 s each on 8 vCPUs (AMD EPYC).", "HSE06-D3(BJ) single point of a molecule in our DFT code, with a search for lower electronic states, 2 runs (16 to 19 atoms): 31 to 34 s each on 8 vCPUs (AMD EPYC).", "ωB97M-V single point of a molecule in our DFT code, with a search for lower electronic states, 2 runs (16 to 19 atoms): 93 to 138 s each on 8 vCPUs (AMD EPYC).", "HSE06-D3(BJ) single point in our DFT code, with a search for lower electronic states (101 atoms): 15 s on one H200.", "ωB97M-V single point in our DFT code, with a search for lower electronic states (101 atoms): 30 s on one H200.", "rev-vdW-DF2 single points on 7 structures in our DFT code, with a search for lower electronic states (120 atoms): 258 s on 16 vCPUs (AMD EPYC).", "RPBE single points on 7 structures in our DFT code, with a search for lower electronic states (120 atoms): 160 s on 16 vCPUs (AMD EPYC).", "HSE06-D3(BJ) single points on 7 structures in our DFT code, with a search for lower electronic states (120 atoms): 135 s on one H100.", "ωB97M-V single points on 7 structures in our DFT code, with a search for lower electronic states (120 atoms): 213 s on one H100.", "r²SCAN+rVV10 single points on 7 structures in our DFT code, with a search for lower electronic states (120 atoms): 1,054 s on 16 vCPUs (AMD EPYC).", "r²SCAN+rVV10 force constants by finite differences in our DFT code, 8 runs (101 to 120 atoms): 187 to 2,138 s each on 16 vCPUs (AMD EPYC, Intel Xeon).", "r²SCAN+rVV10 force constants by finite differences in our DFT code, 2 runs (16 to 19 atoms): 232 to 533 s each on 8 vCPUs (AMD EPYC).", "single points of a molecule or a capped cluster in HSE06-D3(BJ), ωB97M-V, r²SCAN+rVV10, in a triple-zeta basis, in our DFT code, 10 runs (6 to 25 atoms): 5 to 20 s each on 8 vCPUs (AMD EPYC, AMD EPYC 9755).", "CCSD(T) of a molecule or a capped cluster in a triple-zeta basis, with MP2 in a quadruple-zeta one, in our DFT code, 3 runs (6 to 16 atoms): 7 to 29 s each on 8 vCPUs (AMD EPYC).", "CCSD(T) of a molecule or a capped cluster in a triple-zeta basis, with MP2 in a quadruple-zeta one, in our DFT code, 7 runs (19 to 25 atoms): 63 to 349 s each on 16 vCPUs (AMD EPYC, AMD EPYC 9755, Intel Xeon)."]}